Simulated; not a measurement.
{"formula": "Ag2Au2In", "space_group": "C2/c", "property": "relaxed structure and formation energy", "method": {"name": "r²SCAN", "program": "dft", "known_error": "On alloys and other crystals with few anions or none in our tests, it missed measured formation enthalpies by 0.05 eV per atom and volumes by 1.5% on average. Its competing phases and elements may have used any of our builds. Put on one zero, their energies agreed within 0.13 meV per atom in nine of ten, but about one magnetic run in fifty ended in another state."}, "notes": ["A learned potential took the relaxation's first steps, and DFT finished it. No distortion of lower symmetry was looked for, except any that an order of spins or orbitals brings, so the crystal may be unstable against one.", "The values with spin–orbit coupling rest on a further run, with no atom moved. All the others leave it out.", "The hull is built from a list of measured and predicted phases of these elements, in the same method. Most of those were relaxed by a learned potential and then loosely by DFT, which in a few left the potential's cell as it was.", "In our tests the cohesive energies of 22 transition metals missed by 0.4 eV per atom on average, and a compound carries its elements' errors in proportion.", "The states at the Fermi level are averaged over about 0.1 eV.", "The formation energy is relative to fcc Ag, fcc Au and tetragonal In.", "Our list of phases has no other structure of this formula, so none was compared."], "values": {"formation_energy_eV_per_atom": -0.131, "energy_above_hull_meV_per_atom": 20, "cohesive_energy_eV_per_atom": 3.13, "band_gap_eV": 0.0, "states_at_fermi_level_per_eV_per_atom": 0.29, "unenhanced_sommerfeld_coefficient_mJ_per_K2_per_mol_of_atoms": 0.67, "density_g_per_cm3": 13.24, "volume_Å3_per_atom": 18.17, "magnetic_order": "none", "formation_energy_with_spin_orbit_eV_per_atom": -0.13, "band_gap_with_spin_orbit_eV": 0.0, "states_at_fermi_level_with_spin_orbit_per_eV_per_atom": 0.29, "dimensions_of_bonding": 3, "is_polar": false, "nearest_neighbours_Å": {"Au–In": 2.89, "Ag–Au": 2.9}, "neighbours": {"Ag": "6 Au at 2.90 to 3.06 Å, 3 Ag (2 at 2.91 and 1 at 2.92 Å) and 3 In (1 at 2.98, 1 at 2.99 and 1 at 3.05 Å) [anticuboctahedron]", "Au": "3 In (1 at 2.89, 1 at 2.91 and 1 at 2.95 Å), 6 Ag at 2.90 to 3.06 Å and 3 Au (2 at 2.98 and 1 at 3.03 Å) [anticuboctahedron]", "In": "6 Au (2 at 2.89, 2 at 2.91 and 2 at 2.95 Å) and 6 Ag (2 at 2.98, 2 at 2.99 and 2 at 3.05 Å) [anticuboctahedron]"}, "lowest_mixture_of_other_formulas": [{"formula": "AuIn", "space_group": "Cmcm", "share_of_atoms": 0.4, "formation_energy_eV_per_atom": -0.28, "structure_is_from": "our own calculations"}, {"formula": "Ag3Au", "space_group": "Pm-3m", "share_of_atoms": 0.32, "formation_energy_eV_per_atom": -0.059, "structure_is_from": "the Materials Project"}, {"formula": "Ag4Au3", "space_group": "Immm", "share_of_atoms": 0.28, "formation_energy_eV_per_atom": -0.074, "structure_is_from": "Alexandria"}], "energy_above_that_mixture_meV_per_atom": 20}, "structure": {"cell": {"a": 9.944, "b": 5.216, "c": 7.65, "beta": 113.69}, "sites": [["Ag", "8f", 0.1023, 0.151, 0.4492], ["Au", "8f", 0.1979, 0.334, 0.152], ["In", "4e", 0, 0.6492, 0.25]], "relaxed_in": "r²SCAN", "before_relaxation": {"source": "a calculated one from the Alexandria database", "space_group": "C2/c", "cell": {"a": 10.011, "b": 5.315, "c": 7.657, "beta": 112.86}, "sites": [["Ag", "8f", 0.1023, 0.1516, 0.4494], ["Au", "8f", 0.1987, 0.3317, 0.1528], ["In", "4e", 0, 0.6473, 0.25]]}}, "notes_on_the_results": {"notes": ["The relaxed crystal is itself among the listed phases, one from Alexandria.", "No lower state came from starting with parallel spins.", "Its electrons could fill whole bands, but these overlap the next by at least 1.73 eV."]}, "run_times": {"relaxation_and_ground_state": ["The learned potential PET-MAD, first guess at the structure, which DFT may not use (10 atoms): 12 s on 4 vCPUs (Intel Xeon).", "r²SCAN single point, 5 runs (10 atoms): from 7 s (200 k-points, light settings) to 49 s (540 k-points) on 4 vCPUs, summing to 1.7 min.", "r²SCAN relaxation, 2 runs (10 atoms, 5 steps): 43 s (240 k-points) and 51 s (540 k-points) on 4 vCPUs (Intel Xeon 6975P-C).", "r²SCAN single point with band energies (10 atoms, 240 k-points, bands at 343 k-points): 56 s on 4 vCPUs (Intel Xeon Platinum 8488C).", "r²SCAN single point with density of states (10 atoms, 108 k-points, 864-point k-mesh for the density of states): 40 s on 4 vCPUs (Intel Xeon 6975P-C).", "r²SCAN+SOC single point with density of states (10 atoms, 108 k-points, 864-point k-mesh for the density of states): 48 s on 16 vCPUs (Intel Xeon 6975P-C).", "Together these used 33 vCPU-minutes."]}}